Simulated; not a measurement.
{"formula": "KF", "space_group": "Fm-3m", "property": "the elastic constants, and the bulk, shear and Young's moduli", "method": {"name": "small strains, starting from the crystal as relaxed in PBEsol", "program": "our DFT code", "run_in": "PBEsol", "as_run": ["Our DFT code strained the relaxed crystal, in PBEsol."], "in_general": "The cell is strained slightly along each independent direction, its atoms are relaxed, and the elastic constants are read from the stresses, in the ground state's own method and magnetic order. The moduli are Hill's means for a dense polycrystal at 0 K. They say how a perfect crystal gives at first, and nothing of when it yields or breaks. Our DFT code, VASP or ABINIT gives the forces and stresses, and our own scripts fit the constants to them. Outside our DFT code they also relax the atoms, and they correct VASP's stress for its cutoff."}, "notes": ["Our DFT code strained the relaxed crystal, in PBEsol."], "structure": {"cell": {"a": 5.307}, "sites": [["K", "4a", 0, 0, 0], ["F", "4b", 0.5, 0.5, 0.5]], "relaxed_in": "PBEsol", "starting_structure": "a measured one from the Crystallography Open Database"}, "values": {"bulk_modulus_in_GPa": 33, "shear_modulus_in_GPa": 18, "Young's_modulus_in_GPa": 46}, "notes_on_the_results": {"notes": ["Elastic constants in GPa (atoms relaxed under strains of about 1%): C₁₁ = 69.7, C₁₂ = 14.8, C₄₄ = 13.6.", "A polycrystal, by Hill's mean: bulk modulus 33.1 GPa, shear modulus 18.1 GPa, Young's modulus 45.9 GPa, Poisson's ratio 0.27."]}, "run_times": {"this_calculation": ["Our DFT code, PBEsol relaxation in a fixed cell for the elastic constants, 2 runs (2 atoms, 8×8×8 k-mesh, 1 step): 1 s each on 4 vCPUs (Intel Xeon)."]}}